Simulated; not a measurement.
{"formula": "Gd3TaO7", "space_group": "P-1", "property": "orbital make-up of the electronic states", "method": {"name": "r²SCAN, with Löwdin's projections of the states", "program": "our DFT code", "known_error": "In our tests on 61 crystals, our DFT code and VASP agreed within 0.05 eV on a centre and 1 point on a share nine times in ten, but another choice of orbitals often changes a share by 10 to 60% of itself, and typically moves a centre by 0.1 eV, or by 0.3 for an early metal's d and 0.7 for a metal's p."}, "notes": ["Our DFT code projects the states on free atoms' orbitals, made orthogonal by Löwdin's method, and our own script averages over energy, so counts and shares are approximate.", "A shell's centre is the mean energy of the middle 80% of its filled states, over all its element's atoms, and its marks are the means around their 10% and 90% points. Its count includes its share of the bonds, so a formally empty shell has one too.", "What a shell has below the lowest energy that is counted, as in the 2s bands of N, O and F, is left out, so its count can be short.", "r²SCAN puts Gd's filled 4f states about 3 eV too high, and its empty ones too low.", "Energies are from the valence-band top, and states are counted down to −12 eV. A shell may have gaps between its marks, so its centre is a mean and needn't be a level. Weight in a distant band can pull a mark far out, and the centre too.", "The shares of the highest filled and the lowest empty state are means over any states that are degenerate with them. Those within 0.3 eV can differ, since a flatter band nearby can outweigh that state.", "The rest of the states lies in shells that aren't named, such as most elements' outer s, or in no orbital, as between the atoms. Most metals' empty p shells aren't projected on, so their neighbours' counts and shares take in part of that weight.", "The d shell of Gd is wide enough to take in part of the neighbours' states, so its weight in the filled states can be too high.", "These states are calculated without spin–orbit coupling, which would split Gd 4f and Ta 5d.", "The remaining notes are on the crystal's structure and ground state.", "In a wide-gap oxide of Ti, V, Nb, Ta, Mo or W, the gap in r²SCAN is typically 0 to 15% below the measured edge of absorption, by our tests.", "r²SCAN can choose the wrong magnetic order, or give one to a crystal that really has none."], "caution": "The crystal's structure or ground state is in some doubt; see the notes after the results.", "values": {"filled_shells": {"Gd 5d": {"electrons_per_atom": 1.2, "centre_eV": -2.53, "lower_mark_eV": -4.0, "upper_mark_eV": -1.0}, "Gd 4f": {"electrons_per_atom": 7.1, "centre_eV": -2.24, "lower_mark_eV": -2.7, "upper_mark_eV": -1.4}, "Ta 5d": {"electrons_per_atom": 2.3, "centre_eV": -3.89, "lower_mark_eV": -5.1, "upper_mark_eV": -2.2}, "O 2p": {"electrons_per_atom": 4.9, "centre_eV": -2.13, "lower_mark_eV": -4.1, "upper_mark_eV": -0.6}}, "shares_within_0.3_eV_of_the_valence_band_top_percent": {"O 2p": 81, "Gd 4f": 13, "Gd 5d": 3, "the rest": 3}, "shares_within_0.3_eV_of_the_conduction_band_bottom_percent": {"Ta 5d": 71, "O 2p": 13, "Gd 4f": 9, "Gd 5d": 5, "the rest": 3}, "shares_of_the_highest_filled_state_percent": {"O 2p": 79, "Gd 4f": 16, "Gd 5d": 2, "the rest": 3}, "shares_of_the_lowest_empty_state_percent": {"Ta 5d": 72, "O 2p": 11, "Gd 4f": 9, "Gd 5d": 5, "the rest": 2}}, "structure": {"cell": {"a": 6.418, "b": 6.523, "c": 7.62, "alpha": 73.16, "beta": 89.85, "gamma": 82.59}, "sites": [["Gd", "2i", 0.2613, 0.465, 0.383], ["Gd", "2i", 0.2613, 0.4596, 0.8894], ["Gd", "2i", 0.4546, 0.9929, 0.7503], ["Ta", "1a", 0, 0, 0], ["Ta", "1b", 0, 0, 0.5], ["O", "2i", 0.0771, 0.6741, 0.1007], ["O", "2i", 0.0791, 0.6794, 0.5578], ["O", "2i", 0.0796, 0.9667, 0.759], ["O", "2i", 0.2879, 0.0685, 0.0159], ["O", "2i", 0.2886, 0.0693, 0.4504], ["O", "2i", 0.4424, 0.3494, 0.6643], ["O", "2i", 0.4575, 0.3625, 0.1588]], "relaxed_in": "r²SCAN", "starting_structure": "a calculated one from the Alexandria database"}, "ground_state": {"method": "r²SCAN", "program": "our DFT code", "energy_above_hull_meV_per_atom": 0, "magnetic_order": "ferrimagnetic", "kind_of_order_is_decided_in_this_method": false}, "notes_on_the_results": {"notes": ["The remaining notes are on the crystal's structure and ground state.", "The magnetic order is undecided, since the lowest states are too close to rank with confidence. Its opposed Gd moments are equal, as in an antiferromagnet, and it counts as ferrimagnetic only because no symmetry relates their sites.", "The gap depends on the order: in r²SCAN and on the same k-points, another state, with a net moment of 7.0 μB per formula unit, has a gap that is 0.06 eV narrower."]}, "run_times": {"this_property": ["Our DFT code, r²SCAN single point with density of states (22 atoms, 4×4×4 k-mesh, 648-point k-mesh for the density of states, spin-polarised): 7.0 min on 16 vCPUs (Intel Xeon)."]}}